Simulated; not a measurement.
{"material": "amorphous Al₀.₉Ta₀.₁O₁.₆ on 4H-SiC", "family": "amorphous insulators on GaN and silicon carbide", "design": {"channel": "4H-SiC", "host": "Al", "guest": "Ta", "share": 0.1, "nitrogen": 0}, "what": "one cell of amorphous Al₀.₉Ta₀.₁O₁.₆", "formula": "Al41Ta5O74", "method": "Quenched from the melt with the learned potential PET-MAD, which also gave the vibrations, and relaxed with its cell in r²SCAN (our DFT code). The gap with vibrations is from one snapshot, so its difference from the gap at rest is noisy. A gap is at Γ. It passes over one filled level for every 20 anions, and up to as many empty ones that are spread over fewer than ten atoms. The number of empty levels that are passed over is 2 in r²SCAN, 2 in HSE06, and in dielectric-dependent PBE0 2 at rest and 1 in the snapshot. So those four gaps may not all end on the same level. With 1 empty level passed over in each, and the same filled ones, the gaps would be 4.28, 5.45, 7.16 and 7.06 eV. Our DFT code is version 0.2.0, and VASP is version 6.6.1, in our patched build r10. PET-MAD gives forces in two ways, as the gradient of its energy and by a quicker direct prediction, which needn't agree with it. This cell was quenched with the gradient, and the glasses in the method's own check against measurements with the direct forces. The optical permittivity is from r²SCAN in VASP.", "check_against_measurements": {"summary": "Barriers for holes were compared with 18 photoemission values from three groups, mostly of simple oxides on GaN. A change of insulator within one group's values was 0.63 eV off, against 1.03 eV for predicting no change, but among the metal oxides alone it was hardly better than predicting no change. Barriers for electrons failed the same check (1.6 eV off, no better than no change), and oxynitrides, the interface's own dipole and the other properties are unchecked.", "properties": {"barrier for holes": {"bar": "missed, with an error in a change of 0.63 eV, where 0.5 was allowed and predicting no change gives 1.03", "least_change_taken_as_resolved": "0.65 eV"}}, "failed": {"barrier for electrons": "an error in a change of 1.63 eV, against a bar of 0.50 and 1.60 for predicting no change"}}, "known_limit": "Against 12 measured cases on GaN and SiC, ten of this method's conduction edges were within about 0.8 eV, as often high as low. MgO's was about 3 eV too low, and that of an oxide of Al and Ti 1.5 eV too high. So a change in the barrier for electrons between insulators was no better than predicting none.", "caveats": ["By our own rule, a cell is partly crystallised if its cations' strongest Bragg peak is over half a perfect crystal's. Glassy ones have 0.15 to 0.4 of it, and some lie between.", "The hybrid's gaps of these glasses can miss those of real films by about 2 eV either way. Silica's is 9.9 eV against a measured 8.9 (Afanas'ev and Stesmans, 2000), and MgO's barriers on GaN are 2.3 eV for holes and 0.1 for electrons, against a measured 1.2 and 2.8 (Supardan and colleagues, 2019)."], "quench_ps": 14.1, "partly_crystallised": false, "density_g_cm3": 3.716, "optical_permittivity_zz": 2.9, "gap_ev": {"r2scan": 4.452, "hse06": 5.569, "dielectric_dependent_pbe0": 7.263, "dielectric_dependent_pbe0_with_vibrations": 7.06}, "cations": {"Al": {"anions_around": 4.512, "median_bond_angstrom": 1.804}, "Ta": {"anions_around": 6.2, "median_bond_angstrom": 2.052}}, "largest_force_left_ev_angstrom": 0.044, "structure_from_learned_potential": {"lattice_angstrom": [[11.283, 0.0, 0.0], [0.0, 11.283, 0.0], [0.0, 0.0, 11.283]], "sites_fractional": [["Al", 0.597, 0.153, 0.4521], ["O", 0.3018, 0.791, 0.1653], ["Al", 0.9573, 0.4671, 0.4078], ["O", 0.9319, 0.6373, 0.9416], ["O", 0.6512, 0.2536, 0.5754], ["O", 0.4099, 0.1474, 0.9019], ["O", 0.1929, 0.5251, 0.8933], ["Al", 0.2528, 0.8698, 0.3027], ["O", 0.2777, 0.1191, 0.5339], ["Al", 0.7114, 0.085, 0.0543], ["O", 0.0896, 0.8456, 0.6835], ["Ta", 0.9895, 0.165, 0.7547], ["O", 0.452, 0.222, 0.4532], ["O", 0.1385, 0.0858, 0.7915], ["Al", 0.1632, 0.8118, 0.5529], ["O", 0.2716, 0.9195, 0.8408], ["O", 0.0963, 0.6222, 0.1093], ["O", 0.1358, 0.1553, 0.3515], ["O", 0.5094, 0.0134, 0.4953], ["O", 0.5094, 0.8685, 0.1908], ["O", 0.7764, 0.0086, 0.1754], ["O", 0.0004, 0.3701, 0.296], ["O", 0.7286, 0.0521, 0.4534], ["O", 0.8972, 0.8372, 0.3577], ["O", 0.4134, 0.6813, 0.8595], ["Al", 0.254, 0.1215, 0.9009], ["Al", 0.0587, 0.4896, 0.2014], ["O", 0.5676, 0.6894, 0.0443], ["Al", 0.6708, 0.6387, 0.1506], ["Al", 0.6643, 0.1908, 0.7197], ["Al", 0.917, 0.7786, 0.0151], ["O", 0.9607, 0.871, 0.1341], ["Al", 0.0989, 0.935, 0.0831], ["O", 0.0339, 0.3152, 0.6989], ["O", 0.6837, 0.6438, 0.8333], ["O", 0.2851, 0.2558, 0.2016], ["Al", 0.871, 0.0801, 0.5198], ["Al", 0.966, 0.4363, 0.6352], ["O", 0.5251, 0.3133, 0.0631], ["O", 0.8633, 0.4013, 0.5141], ["O", 0.796, 0.8524, 0.9396], ["Al", 0.5394, 0.9484, 0.633], ["Al", 0.4927, 0.0221, 0.1917], ["O", 0.053, 0.1871, 0.1416], ["Al", 0.3143, 0.3742, 0.2898], ["O", 0.0416, 0.7251, 0.5091], ["O", 0.9111, 0.5329, 0.7319], ["O", 0.2137, 0.5, 0.2642], ["Al", 0.0613, 0.2721, 0.0108], ["O", 0.7112, 0.0554, 0.8962], ["Al", 0.9471, 0.7861, 0.6171], ["O", 0.1871, 0.9271, 0.4545], ["O", 0.7325, 0.2192, 0.1415], ["O", 0.4717, 0.4144, 0.2829], ["Al", 0.1144, 0.9221, 0.8171], ["Al", 0.834, 0.6342, 0.8131], ["Al", 0.7103, 0.3685, 0.4852], ["Al", 0.2278, 0.6503, 0.1881], ["Al", 0.5212, 0.5369, 0.3732], ["Al", 0.4185, 0.742, 0.5231], ["O", 0.2866, 0.3788, 0.4574], ["O", 0.2017, 0.0564, 0.0354], ["Al", 0.2075, 0.1187, 0.1996], ["Al", 0.8235, 0.8627, 0.2205], ["Al", 0.5713, 0.7213, 0.8939], ["O", 0.6129, 0.2764, 0.8334], ["O", 0.0687, 0.4898, 0.5191], ["O", 0.7964, 0.7261, 0.1386], ["O", 0.0179, 0.1112, 0.5712], ["O", 0.5765, 0.7711, 0.4888], ["O", 0.3927, 0.4217, 0.8891], ["O", 0.6865, 0.4831, 0.1661], ["O", 0.5222, 0.8783, 0.8718], ["O", 0.3867, 0.82, 0.3879], ["O", 0.2679, 0.702, 0.57], ["O", 0.0662, 0.8521, 0.951], ["O", 0.2487, 0.4878, 0.6764], ["O", 0.6445, 0.4978, 0.4479], ["O", 0.9556, 0.2162, 0.9071], ["Al", 0.4438, 0.7306, 0.1342], ["O", 0.1519, 0.9648, 0.225], ["Ta", 0.6146, 0.3395, 0.1933], ["Al", 0.3843, 0.8277, 0.8048], ["Al", 0.3425, 0.5614, 0.9388], ["O", 0.1921, 0.2743, 0.917], ["O", 0.0315, 0.4201, 0.056], ["Ta", 0.7468, 0.8389, 0.4861], ["Ta", 0.2396, 0.5313, 0.5276], ["O", 0.1605, 0.7329, 0.3142], ["O", 0.8821, 0.926, 0.5686], ["O", 0.9677, 0.5843, 0.3079], ["O", 0.6892, 0.2769, 0.3554], ["O", 0.6843, 0.8923, 0.6569], ["O", 0.5818, 0.1075, 0.2873], ["O", 0.8728, 0.7752, 0.752], ["O", 0.3226, 0.2832, 0.7077], ["O", 0.8185, 0.7066, 0.5383], ["Al", 0.3854, 0.0785, 0.4266], ["Al", 0.5367, 0.0419, 0.8907], ["O", 0.5438, 0.6575, 0.2645], ["O", 0.4278, 0.8388, 0.6539], ["Al", 0.4829, 0.2941, 0.9106], ["O", 0.5555, 0.056, 0.0521], ["Al", 0.5396, 0.809, 0.3348], ["O", 0.5563, 0.0702, 0.7292], ["Al", 0.0096, 0.7297, 0.3558], ["Al", 0.34, 0.2619, 0.5598], ["Al", 0.0096, 0.2156, 0.2875], ["Al", 0.2562, 0.3816, 0.8095], ["O", 0.4071, 0.5846, 0.469], ["O", 0.8932, 0.1468, 0.3613], ["O", 0.6917, 0.8451, 0.3214], ["O", 0.9502, 0.9897, 0.803], ["O", 0.3524, 0.5999, 0.0892], ["Al", 0.0614, 0.5535, 0.9728], ["Ta", 0.7981, 0.9298, 0.795], ["O", 0.3546, 0.0356, 0.2773], ["Al", 0.75, 0.124, 0.2881], ["Al", 0.1393, 0.0752, 0.4824], ["O", 0.8199, 0.1369, 0.6855]]}, "structure_after_r2scan": {"lattice_angstrom": [[11.355, -0.017, 0.051], [-0.017, 11.201, 0.045], [0.051, 0.045, 11.224]], "sites_fractional": [["Al", 0.5972, 0.1543, 0.4532], ["O", 0.3047, 0.7919, 0.1656], ["Al", 0.9567, 0.4673, 0.406], ["O", 0.9313, 0.6365, 0.9426], ["O", 0.6507, 0.2544, 0.5765], ["O", 0.4102, 0.1468, 0.9019], ["O", 0.1942, 0.5264, 0.8924], ["Al", 0.2557, 0.8712, 0.3026], ["O", 0.2769, 0.1195, 0.5328], ["Al", 0.7125, 0.0865, 0.0537], ["O", 0.0879, 0.8445, 0.684], ["Ta", 0.989, 0.1651, 0.7536], ["O", 0.4528, 0.2226, 0.4538], ["O", 0.1373, 0.0863, 0.7888], ["Al", 0.1622, 0.8109, 0.5534], ["O", 0.2705, 0.923, 0.84], ["O", 0.0987, 0.6238, 0.1072], ["O", 0.1357, 0.156, 0.3497], ["O", 0.5102, 0.0137, 0.4973], ["O", 0.5112, 0.869, 0.1913], ["O", 0.7758, 0.0089, 0.1755], ["O", 0.0005, 0.3698, 0.2948], ["O", 0.7281, 0.0523, 0.4541], ["O", 0.8972, 0.8379, 0.3594], ["O", 0.4132, 0.6818, 0.8603], ["Al", 0.255, 0.1192, 0.8967], ["Al", 0.0597, 0.4899, 0.1997], ["O", 0.5688, 0.6903, 0.0443], ["Al", 0.6706, 0.64, 0.1512], ["Al", 0.6656, 0.1918, 0.7212], ["Al", 0.9183, 0.7778, 0.0174], ["O", 0.9617, 0.871, 0.1364], ["Al", 0.0994, 0.9347, 0.0832], ["O", 0.0347, 0.3158, 0.696], ["O", 0.6823, 0.6443, 0.8321], ["O", 0.2866, 0.2558, 0.1989], ["Al", 0.8706, 0.0801, 0.5191], ["Al", 0.964, 0.4366, 0.6342], ["O", 0.5236, 0.3144, 0.0636], ["O", 0.8619, 0.4023, 0.5136], ["O", 0.7984, 0.8519, 0.9421], ["Al", 0.5402, 0.9482, 0.6353], ["Al", 0.4939, 0.0233, 0.1924], ["O", 0.0536, 0.1859, 0.1402], ["Al", 0.3137, 0.3744, 0.2879], ["O", 0.0409, 0.7251, 0.5089], ["O", 0.9071, 0.5293, 0.7337], ["O", 0.2128, 0.4996, 0.2635], ["Al", 0.0621, 0.2715, 0.0083], ["O", 0.7125, 0.0548, 0.8954], ["Al", 0.9461, 0.7853, 0.6173], ["O", 0.1872, 0.9269, 0.4541], ["O", 0.7328, 0.2212, 0.1403], ["O", 0.4706, 0.4141, 0.2837], ["Al", 0.1131, 0.9228, 0.8167], ["Al", 0.832, 0.6317, 0.8155], ["Al", 0.7101, 0.3701, 0.4854], ["Al", 0.2288, 0.6512, 0.1874], ["Al", 0.5197, 0.5358, 0.3743], ["Al", 0.4174, 0.7413, 0.5256], ["O", 0.2854, 0.3784, 0.4562], ["O", 0.2012, 0.0562, 0.0332], ["Al", 0.207, 0.1192, 0.1972], ["Al", 0.8237, 0.8629, 0.2218], ["Al", 0.5699, 0.7214, 0.893], ["O", 0.6142, 0.2764, 0.8365], ["O", 0.0668, 0.4896, 0.5171], ["O", 0.7971, 0.7256, 0.1403], ["O", 0.0172, 0.1099, 0.5694], ["O", 0.5755, 0.7688, 0.4907], ["O", 0.3927, 0.422, 0.8881], ["O", 0.6859, 0.4837, 0.1654], ["O", 0.5207, 0.8793, 0.8727], ["O", 0.3876, 0.8206, 0.3896], ["O", 0.2668, 0.7018, 0.5717], ["O", 0.0666, 0.8509, 0.9514], ["O", 0.2452, 0.4857, 0.6745], ["O", 0.6433, 0.4989, 0.4475], ["O", 0.9555, 0.2165, 0.9068], ["Al", 0.4451, 0.7307, 0.1345], ["O", 0.1539, 0.9642, 0.2243], ["Ta", 0.6132, 0.3392, 0.1929], ["Al", 0.3828, 0.8296, 0.8073], ["Al", 0.3418, 0.5609, 0.9398], ["O", 0.1922, 0.2737, 0.9144], ["O", 0.033, 0.4201, 0.0546], ["Ta", 0.7458, 0.8365, 0.4877], ["Ta", 0.2365, 0.5316, 0.5252], ["O", 0.162, 0.7325, 0.3147], ["O", 0.8796, 0.9253, 0.5712], ["O", 0.9686, 0.5859, 0.306], ["O", 0.69, 0.2774, 0.3563], ["O", 0.6828, 0.8898, 0.6585], ["O", 0.5821, 0.1091, 0.2876], ["O", 0.8721, 0.7731, 0.753], ["O", 0.3258, 0.2821, 0.7077], ["O", 0.8179, 0.7041, 0.5404], ["Al", 0.3869, 0.0773, 0.4278], ["Al", 0.5374, 0.0432, 0.8915], ["O", 0.5431, 0.657, 0.265], ["O", 0.4275, 0.8393, 0.6558], ["Al", 0.4826, 0.2944, 0.911], ["O", 0.5572, 0.0587, 0.0522], ["Al", 0.5399, 0.8086, 0.3359], ["O", 0.5582, 0.0711, 0.7299], ["Al", 0.0109, 0.7315, 0.3543], ["Al", 0.3402, 0.2623, 0.5589], ["Al", 0.0098, 0.2145, 0.2861], ["Al", 0.258, 0.3814, 0.8084], ["O", 0.4055, 0.5835, 0.4698], ["O", 0.893, 0.1456, 0.36], ["O", 0.6918, 0.8433, 0.3228], ["O", 0.9497, 0.9892, 0.8035], ["O", 0.3535, 0.5991, 0.0902], ["Al", 0.0623, 0.555, 0.971], ["Ta", 0.7989, 0.9282, 0.7958], ["O", 0.3559, 0.0346, 0.2787], ["Al", 0.75, 0.1249, 0.2886], ["Al", 0.1397, 0.0756, 0.4815], ["O", 0.8202, 0.1385, 0.685]]}, "run_times": ["r²SCAN and HSE06 on the channel's crystal in our DFT code (8 atoms): 8 s on 16 vCPUs (Intel Xeon).", "melt and quench of the insulator on the channel with PET-MAD, 10 runs (289 atoms): 625 to 1,471 s each on 16 vCPUs (AMD EPYC, Intel Xeon).", "r²SCAN relaxation of the stack in our DFT code, 10 runs (385 atoms): 147 to 243 s each on 16 vCPUs (AMD EPYC).", "melt, quench and vibrations of the glass with PET-MAD, on its energy's gradient, 6 runs (120 atoms): 2,343 to 4,882 s each on 4 vCPUs (AMD EPYC, Intel Xeon).", "r²SCAN relaxation of the glass in our DFT code, 6 runs (120 atoms): 90 to 386 s each on 16 vCPUs (AMD EPYC, Intel Xeon).", "levels of the glass in our DFT code, once with HSE06 and twice with dielectric-dependent PBE0, 6 runs (120 atoms): 142 to 368 s each on 16 vCPUs (AMD EPYC)."]}